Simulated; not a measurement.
{"formula": "TiPd8Al2", "space_group": "Immm", "property": "Bader charges", "method": {"name": "r²SCAN, with Bader's analysis of the density", "program": "our DFT code", "known_error": "In our tests on over 100 crystals, our DFT code's and VASP's mean charges of an element differed by 0.01 e in the median, and by about 0.3 e at most, in perchlorates, where our DFT code's match a calculation with all the electrons."}, "notes": ["Sites are numbered by element in the order of the structure's list, and are given only where an element's atoms differ by 0.05 e or more.", "A Bader charge is not an oxidation state: in a salt it's usually smaller, and in an alloy it also counts how the atoms share the space.", "Our own script averages the atoms' charges, and gives any maximum of the density on a bond between two like atoms of a non-metal or metalloid to those atoms.", "Electrons between the atoms, as in an electride, count as an atom's unless the density has a maximum there."], "values": {"mean_charges_e": {"Ti": 1.58, "Pd": -0.68, "Al": 1.91}, "charges_of_unlike_sites_e": {"Pd1": -0.56, "Pd2": -0.45, "Pd3": -0.85}, "mean_basin_volumes_Å3": {"Ti": 9.6, "Pd": 17.9, "Al": 6.0}}, "structure": {"cell": {"a": 3.992, "b": 6.875, "c": 11.993}, "sites": [["Ti", "2a", 0, 0, 0], ["Pd", "4h", 0, 0.1984, 0.5], ["Pd", "4j", 0.5, 0, 0.1446], ["Pd", "8l", 0, 0.2785, 0.163], ["Al", "4i", 0, 0, 0.3116]], "relaxed_in": "r²SCAN", "starting_structure": "a calculated one from the Alexandria database"}, "ground_state": {"method": "r²SCAN", "program": "our DFT code", "energy_above_hull_meV_per_atom": 44, "magnetic_order": "none"}, "run_times": {"this_property": ["Our DFT code, r²SCAN single point with Bader charges (11 atoms, 540 k-points): 73 s on 4 vCPUs (Intel Xeon)."]}}